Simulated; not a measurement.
{"formula": "Zn2Al2S5", "space_group": "P2_1", "property": "orbital make-up of the electronic states", "method": {"name": "r²SCAN, with Löwdin's projections of the states", "program": "our DFT code", "known_error": "In our tests on 61 crystals, our DFT code and VASP agreed within 0.05 eV on a centre and 1 point on a share nine times in ten, but another choice of orbitals often changes a share by 10 to 60% of itself, and typically moves a centre by 0.1 eV, or by 0.3 for an early metal's d and 0.7 for a metal's p."}, "notes": ["Our DFT code projects the states on free atoms' orbitals, made orthogonal by Löwdin's method, and our own script averages over energy, so counts and shares are approximate.", "A shell's centre is the mean energy of the middle 80% of its filled states, over all its element's atoms, and its marks are the means around their 10% and 90% points. Its count includes its share of the bonds, so a formally empty shell has one too.", "In our tests against measurement (in arXiv:1505.05245 and arXiv:2007.11150), r²SCAN put the d states of Zn and Cd 1.6 to 3.2 eV too high.", "Energies are from the valence-band top, and states are counted down to −17 eV. A shell may have gaps between its marks, so its centre is a mean and needn't be a level. Weight in a distant band can pull a mark far out, and the centre too.", "The shares of the highest filled and the lowest empty state are means over any states that are degenerate with them. Those within 0.3 eV can differ, since a flatter band nearby can outweigh that state.", "The remaining notes are on the crystal's structure and ground state.", "The gap in r²SCAN is typically 20 to 30% too narrow, by our tests."], "caution": "Some of these results are doubtful; see the notes after them.", "values": {"filled_shells": {"Zn 3d": {"electrons_per_atom": 10.0, "centre_eV": -5.92, "lower_mark_eV": -6.2, "upper_mark_eV": -5.0}, "Al 3p": {"electrons_per_atom": 1.6, "centre_eV": null, "lower_mark_eV": null, "upper_mark_eV": -1.6}, "S 3p": {"electrons_per_atom": 4.9, "centre_eV": -2.23, "lower_mark_eV": -5.1, "upper_mark_eV": -0.4}}, "shares_within_0.3_eV_of_the_valence_band_top_percent": {"S 3p": 92, "Zn 3d": 3, "Al 3p": 1, "the rest": 4}, "shares_within_0.3_eV_of_the_conduction_band_bottom_percent": {"S 3p": 12, "Al 3p": 10, "the rest": 78}, "shares_of_the_highest_filled_state_percent": {"S 3p": 93, "Zn 3d": 4, "Al 3p": 1, "the rest": 3}, "shares_of_the_lowest_empty_state_percent": {"S 3p": 10, "the rest": 90}}, "structure": {"cell": {"a": 6.508, "b": 6.148, "c": 9.895, "beta": 109.16}, "sites": [["Zn", "2a", 0.0304, 0, 0.3893], ["Zn", "2a", 0.2388, 0.9863, 0.8077], ["Al", "2a", 0.1614, 0.4996, -0.0001], ["Al", "2a", 0.3712, 0.4972, 0.3968], ["S", "2a", 0.0406, 0.6156, 0.4009], ["S", "2a", 0.1639, 0.1299, 0.0037], ["S", "2a", 0.2433, 0.6119, 0.8091], ["S", "2a", 0.3758, 0.1286, 0.4057], ["S", "2a", 0.4276, 0.6228, 0.1983]], "relaxed_in": "r²SCAN", "starting_structure": "a calculated one from the Materials Project"}, "ground_state": {"method": "r²SCAN", "program": "our DFT code", "energy_above_hull_meV_per_atom": 15, "magnetic_order": "none"}, "notes_on_the_results": {"notes": ["Part of Al 3p lies far down, among the s bands, which pull its lower mark down to −12.5 eV, and can pull its centre too, which comes out at −6.32 eV, so neither is given as a value.", "The rest of the states lies in shells that aren't named, such as most elements' outer s, or in no orbital, as between the atoms. At the conduction-band bottom it is so large that the named shells are a poor description. Most metals' empty p shells aren't projected on, so their neighbours' counts and shares take in part of that weight."]}, "run_times": {"this_property": ["Our DFT code, r²SCAN single point with density of states (18 atoms, 48 k-points, 486-point k-mesh for the density of states): 49 s on 16 vCPUs (AMD EPYC)."]}}